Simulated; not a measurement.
{"formula": "CaIr2AlSi", "space_group": "P4/nmm", "property": "relaxed structure and formation energy", "method": {"name": "r²SCAN", "program": "our DFT code", "known_error": "On alloys and other crystals with few anions or none in our tests, it missed measured formation enthalpies by 0.05 eV per atom and volumes by 1.5% on average. Its competing phases and elements may have used one too. Put on one zero, their energies agreed within 0.13 meV per atom in nine of ten, but about one magnetic run in fifty ended in another state."}, "notes": ["A learned potential took the relaxation's first steps, and DFT finished it. No distortion of lower symmetry was looked for, except any that an order of spins or orbitals brings, so the crystal may be unstable against one.", "The values with spin–orbit coupling rest on a further run, with no atom moved. All the others leave it out. In our tests on six compounds, our DFT code and VASP differed by 0.01 eV per atom on average in the coupling's effect on the formation energy.", "The hull is built from a list of measured and predicted phases of these elements, in the same method. Most of those were relaxed by a learned potential and then loosely by DFT, which in a few left the potential's cell as it was.", "In our tests the cohesive energies of 22 transition metals missed by 0.4 eV per atom on average, and a compound carries its elements' errors in proportion.", "The states at the Fermi level are averaged over about 0.1 eV.", "A label such as Ir1 counts that element's sites, in the structure's order.", "The formation energy is relative to fcc Ca, fcc Ir, fcc Al and diamond Si.", "Our list of phases has no other structure of this formula, so none was compared."], "values": {"formation_energy_eV_per_atom": -0.988, "energy_above_hull_meV_per_atom": 0, "cohesive_energy_eV_per_atom": 5.91, "band_gap_eV": 0.0, "states_at_fermi_level_per_eV_per_atom": 0.3, "unenhanced_sommerfeld_coefficient_mJ_per_K2_per_mol_of_atoms": 0.71, "density_g_per_cm3": 9.26, "volume_Å3_per_atom": 17.2, "magnetic_order": "none", "formation_energy_with_spin_orbit_eV_per_atom": -0.964, "band_gap_with_spin_orbit_eV": 0.0, "states_at_fermi_level_with_spin_orbit_per_eV_per_atom": 0.31, "dimensions_of_bonding": 3, "is_polar": false, "nearest_neighbours_Å": {"Ir–Si": 2.4, "Ir–Al": 2.52, "Ca–Ir": 3.11}, "neighbours": {"Ca": "8 Ir (4 at 3.11 and 4 at 3.24 Å), 4 Si at 3.16 Å and 4 Al at 3.32 Å [1 more Si at 3.75 Å]", "Ir1": "4 Si at 2.40 Å, 4 Ir at 2.90 Å and 4 Ca at 3.24 Å", "Ir2": "1 Si at 2.40 Å, 4 Al at 2.52 Å and 4 Ca at 3.11 Å", "Al": "4 Ir at 2.52 Å, 4 Al at 2.90 Å and 4 Ca at 3.32 Å [distorted cuboctahedron]", "Si": "5 Ir at 2.40 Å and 4 Ca at 3.16 Å [1 more Ca at 3.75 Å]"}, "shortest_distances_of_other_pairs_Å": {"Si–Si": 3.82}, "lowest_mixture_of_other_formulas": [{"formula": "IrAl", "space_group": "Pm-3m", "share_of_atoms": 0.4, "formation_energy_eV_per_atom": -1.037, "structure_is_from": "the Materials Project"}, {"formula": "Ca3Ir4Si4", "space_group": "I-43m", "share_of_atoms": 0.367, "formation_energy_eV_per_atom": -0.969, "structure_is_from": "the Materials Project"}, {"formula": "Ca3Ir2Si2", "space_group": "Pbcm", "share_of_atoms": 0.233, "formation_energy_eV_per_atom": -0.819, "structure_is_from": "Alexandria"}], "energy_above_that_mixture_meV_per_atom": -27}, "structure": {"origin_choice": 2, "cell": {"a": 4.099, "c": 10.237}, "sites": [["Ca", "2c", 0.25, 0.25, 0.2449], ["Ir", "2a", 0.75, 0.25, 0], ["Ir", "2c", 0.25, 0.25, 0.644], ["Al", "2b", 0.75, 0.25, 0.5], ["Si", "2c", 0.25, 0.25, 0.8784]], "relaxed_in": "r²SCAN", "before_relaxation": {"source": "a guess, made by putting other elements into another crystal's structure, and relaxing or resizing it with learned potentials", "space_group": "P4/nmm", "origin_choice": 2, "cell": {"a": 4.108, "c": 10.251}, "sites": [["Ca", "2c", 0.25, 0.25, 0.2458], ["Ir", "2a", 0.75, 0.25, 0], ["Ir", "2c", 0.25, 0.25, 0.6435], ["Al", "2b", 0.75, 0.25, 0.5], ["Si", "2c", 0.25, 0.25, 0.8777]]}}, "notes_on_the_results": {"notes": ["The relaxed crystal is itself among the listed phases, one built by analogy with a form of CaPt₂AlSi.", "No lower state came from starting with parallel spins.", "Its electrons could fill whole bands, but these overlap the next by at least 1.90 eV."]}, "run_times": {"relaxation_and_ground_state": ["The learned potential PET-MAD, first guess at the structure, which DFT may not use (10 atoms): 10 s on 4 vCPUs (Intel Xeon).", "Our DFT code, r²SCAN single point, 5 runs (10 atoms): from 9 s (196 k-points, light settings) to 19 s (576 k-points) on 4 vCPUs (AMD EPYC), summing to 67 s.", "Our DFT code, r²SCAN relaxation (10 atoms, 256 k-points, 5 steps): 9 s on 16 vCPUs (AMD EPYC).", "Our DFT code, r²SCAN single point with band energies (10 atoms, 256 k-points, bands at 148 k-points): 12 s on 16 vCPUs (AMD EPYC).", "Our DFT code, r²SCAN single point with density of states (10 atoms, 147 k-points, 1,176-point k-mesh for the density of states): 14 s on 4 vCPUs (AMD EPYC).", "Our DFT code, r²SCAN+SOC single point with density of states (10 atoms, 147 k-points, 1,176-point k-mesh for the density of states): 25 s on 16 vCPUs (AMD EPYC).", "Together these used 18 vCPU-minutes."]}}